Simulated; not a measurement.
{"formula": "H14SiC4N2F6", "space_group": "P-1", "property": "electric field gradients and quadrupole couplings", "method": {"name": "r²SCAN+rVV10", "program": "dft", "known_error": "In our tests on 74 crystals, 83 quadrupole couplings of various elements lay typically 10% from the measured ones, and within 25% four times in five, though small ones can be far off."}, "notes": ["The gradients are for atoms at rest. Vzz is the tensor's principal value of largest size. A coupling is the size of eQVzz/h, for the isotope's tabulated quadrupole moment Q (Stone, IAEA, INDC(NDS)-0833, 2021). A site's number counts its element's sites in the structure's order.", "Our tests had no ²H, and no ¹⁴N in a molecule. Where water or a CH₃, NH₃ or NH₄ group turns, a measured coupling is an average, and can be far smaller.", "The remaining notes are on the crystal's structure and ground state.", "In a crystal of molecules, the gap in r²SCAN+rVV10 was typically 35 to 45% narrower than by G₀W₀ in our tests."], "values": {"sites": {"N": {"Vzz_1e21_V_per_m2": 1.86, "asymmetry": 0.2, "Vzz_axis": "towards a neighbouring C", "isotope": "14N", "quadrupole_coupling_size_MHz": 0.919, "highest_NQR_line_MHz": 0.736}, "H1": {"Vzz_1e21_V_per_m2": 2.85, "asymmetry": 0.04, "isotope": "2H", "quadrupole_coupling_size_MHz": 0.197, "highest_NQR_line_MHz": 0.149}, "H2": {"Vzz_1e21_V_per_m2": 2.68, "asymmetry": 0.04, "isotope": "2H", "quadrupole_coupling_size_MHz": 0.186, "highest_NQR_line_MHz": 0.141}, "H3": {"Vzz_1e21_V_per_m2": 2.67, "asymmetry": 0.06, "isotope": "2H", "quadrupole_coupling_size_MHz": 0.184, "highest_NQR_line_MHz": 0.141}, "H4": {"Vzz_1e21_V_per_m2": 2.82, "asymmetry": 0.03, "isotope": "2H", "quadrupole_coupling_size_MHz": 0.195, "highest_NQR_line_MHz": 0.148}, "H5": {"Vzz_1e21_V_per_m2": 2.72, "asymmetry": 0.06, "isotope": "2H", "quadrupole_coupling_size_MHz": 0.188, "highest_NQR_line_MHz": 0.144}, "H6": {"Vzz_1e21_V_per_m2": 3.14, "asymmetry": 0.01, "isotope": "2H", "quadrupole_coupling_size_MHz": 0.217, "highest_NQR_line_MHz": 0.163}, "H7": {"Vzz_1e21_V_per_m2": 2.72, "asymmetry": 0.07, "isotope": "2H", "quadrupole_coupling_size_MHz": 0.188, "highest_NQR_line_MHz": 0.144}, "Si": {"Vzz_1e21_V_per_m2": -0.88, "asymmetry": 0.38}, "C1": {"Vzz_1e21_V_per_m2": -0.81, "asymmetry": 0.69}, "C2": {"Vzz_1e21_V_per_m2": 3.81, "asymmetry": 0.18}, "F1": {"Vzz_1e21_V_per_m2": 11.0, "asymmetry": 0.18}, "F2": {"Vzz_1e21_V_per_m2": 11.3, "asymmetry": 0.1}, "F3": {"Vzz_1e21_V_per_m2": 10.6, "asymmetry": 0.15}}}, "structure": {"cell": {"a": 5.581, "b": 5.689, "c": 7.637, "alpha": 86.73, "beta": 82.79, "gamma": 62.13}, "sites": [["N", "2i", 0.2962, 0.3502, 0.1797], ["H", "2i", 0.1101, 0.3731, 0.1537], ["H", "2i", 0.151, 0.6667, 0.4628], ["H", "2i", 0.2205, 0.4181, 0.6254], ["H", "2i", 0.3029, 0.5266, 0.1542], ["H", "2i", 0.3298, 0.0821, 0.3834], ["H", "2i", 0.4422, 0.2093, 0.0946], ["H", "2i", 0.4447, 0.778, 0.6246], ["Si", "1a", 0, 0, 0], ["C", "2i", 0.1463, 0.4786, 0.4961], ["C", "2i", 0.3457, 0.266, 0.3653], ["F", "2i", 0.1518, 0.7187, 0.8749], ["F", "2i", 0.1781, 0.1285, 0.8715], ["F", "2i", 0.2589, 0.86, 0.1306]], "relaxed_in": "r²SCAN+rVV10", "starting_structure": "a measured one from the Crystallography Open Database"}, "ground_state": {"method": "r²SCAN+rVV10", "program": "dft", "energy_above_hull_meV_per_atom": 48, "magnetic_order": "none"}, "notes_on_the_results": {"notes": ["By Löwdin's projections, N's p orbital along the axis of Vzz holds 1.27 electrons, and the two across it 1.40 each on average. These counts move charge from anions to cations, so they compare only between sites with like neighbours, and to about 0.03 electron. In our tests an imbalance of under 0.2 electron followed the gradient poorly.", "The remaining notes are on the crystal's structure and ground state.", "Its volume ends 8% smaller than in the measured structure from which it began. The calculation leaves out thermal and zero-point expansion."]}, "run_times": {"this_property": ["r²SCAN+rVV10 single point with electric field gradients (27 atoms, 196 k-points): 12 s on 16 vCPUs (AMD EPYC).", "r²SCAN+rVV10 single point (27 atoms, 196 k-points): 16 s on 16 vCPUs (AMD EPYC).", "Together these used 7.5 vCPU-minutes."]}}